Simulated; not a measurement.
{"formula": "AgNi4S8", "space_group": "F-43m", "property": "band gap", "method": {"name": "HSE06, without phonons or spin–orbit coupling", "program": "dft", "known_error": "In our tests HSE06 and r²SCAN disagreed on which magnets are half-metals, as on Co₂MnSi and Co₂FeSi, and we have no test of one spin's gap against measurement."}, "notes": ["HSE06 exaggerates a metal's splitting of the spins, and can make a half-metal of one that really has no such gap, or no moments.", "The calculation keeps the crystal's symmetry, so it could miss a gap that needs orbitals or charges to order, or atoms to pair."], "caution": "The crystal's structure or ground state is in some doubt; see the notes after the results.", "values": {"band_gap_eV": 0.0, "gap_of_one_spin_eV": 1.11, "sizes_of_the_largest_moments_within_atomic_spheres_μB": {"Ni": 0.65, "S": 0.18}}, "structure": {"cell": {"a": 9.66}, "sites": [["Ag", "4a", 0, 0, 0], ["Ni", "16e", 0.3776, 0.3776, 0.3776], ["S", "16e", 0.1425, 0.1425, 0.1425], ["S", "16e", 0.6115, 0.6115, 0.6115]], "relaxed_in": "r²SCAN", "starting_structure": "a calculated one from the Alexandria database"}, "ground_state": {"method": "r²SCAN", "program": "dft", "energy_above_hull_meV_per_atom": 96, "band_gap_eV": 0.0, "magnetic_order": "ferromagnetic", "kind_of_order_is_decided_in_this_method": false}, "notes_on_the_results": {"notes": ["It is a half-metal in HSE06: the minority spin has a gap of 1.11 eV, with the Fermi level about 0.4 eV above the gap's lower edge.", "In r²SCAN it isn't a half-metal.", "The remaining notes are on the crystal's structure and ground state.", "The magnetic order is undecided, since the lowest states are too close to rank with confidence. DFT often gives a metal weak moments that the real one lacks, so this one's may not be real."]}, "run_times": {"this_property": ["HSE06 single point with band energies (13 atoms, 4×4×4 k-mesh, bands at 3 k-points, spin-polarised): 78 s on 16 vCPUs (AMD EPYC).", "PBEsol+U single point (13 atoms, 16 k-points, spin-polarised): 6 s on 4 vCPUs (AMD EPYC).", "HSE06 single point (13 atoms, 4×4×4 k-mesh, spin-polarised): 44 s on 16 vCPUs (AMD EPYC).", "Together these used 33 vCPU-minutes."]}}